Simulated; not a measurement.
{"formula": "Ca3Y3AgTe8", "space_group": "R-3m", "property": "spin–orbit splittings at the band edges", "method": {"name": "r²SCAN with spin–orbit coupling", "program": "dft", "known_error": "In our tests on 11 semiconductors with no atom heavier than tellurium, r²SCAN's split-off energies were typically 5% under the measured ones (in Carrier and Wei, arXiv:cond-mat/0403409), while its gaps are usually too narrow, and its spin splittings have had only one test against measurement (Sakano et al., arXiv:1205.3005)."}, "notes": ["The bands, and so the gap, were made self-consistent with spin–orbit coupling, with no atom moved.", "The crystal has an inversion, which with time reversal keeps every level twofold, so no band's spins are split.", "Coordinates of k are in the reciprocal axes of the conventional cell.", "The remaining notes are on the crystal's structure and ground state.", "r²SCAN+rVV10 puts Cu's and Ag's filled d levels too high, so such a compound's gap is typically 0.6 to 1.1 eV too narrow, and can close."], "values": {"r²SCAN_gap_without_the_coupling_eV": 0.09, "r²SCAN_gap_with_the_coupling_eV": 0.09, "valence_top_at": "zone-boundary point k = (0, 0.5, 1)", "conduction_bottom_at": "Γ", "valence_spin_splitting_meV": 0, "valence_spin_splitting_coefficient_α_eV_Å": 0, "conduction_spin_splitting_meV": 0, "conduction_spin_splitting_coefficient_α_eV_Å": 0}, "structure": {"cell": {"a": 8.76, "c": 21.664}, "sites": [["Ag", "3a", 0, 0, 0], ["Ca", "9d", 0.5, 0, 0.5], ["Y", "9e", 0.5, 0, 0], ["Te", "6c", 0, 0, 0.2517], ["Te", "18h", 0.164, 0.836, 0.5858]], "relaxed_in": "r²SCAN+rVV10", "starting_structure": "a calculated one from the Alexandria database"}, "ground_state": {"method": "r²SCAN+rVV10", "program": "dft", "energy_above_hull_meV_per_atom": 98, "magnetic_order": "none"}, "notes_on_the_results": {"notes": ["Without the coupling, the conduction edge at Γ has three levels within 41 meV. With it, the second pair of levels there lies 41 meV higher than the first, and the third 44 meV higher. The closest fit to one threefold level has a split-off energy of 4.5 meV. That doesn't count as a value, since unrelated levels can fit so small an energy by chance.", "Without the coupling, the valence edge isn't a threefold level that lies clear of the other bands, so it gets no split-off energy."]}, "run_times": {"this_property": ["r²SCAN single point, 2 runs (15 atoms): 11 s (3×3×3 k-mesh) and 22 s (108 k-points) on 4 vCPUs (Intel Xeon).", "r²SCAN single point (15 atoms, 6×6×6 k-mesh): 12 s on 16 vCPUs (AMD EPYC).", "r²SCAN single point with band energies (15 atoms, 98 k-points, bands at 60 k-points): 22 s on 16 vCPUs (AMD EPYC).", "r²SCAN single point with band energies (15 atoms, 98 k-points, bands at 10 k-points): 28 s on 4 vCPUs (AMD EPYC).", "r²SCAN+SOC single point with band energies (15 atoms, 4×4×4 k-mesh, with a search for the band edges over many further k-points): 18 s on 16 vCPUs (AMD EPYC).", "Together these used 18 vCPU-minutes."]}}